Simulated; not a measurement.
{"title": "A matched pair for the selective deposition of TaN: Ta(NMe₂)₅, with aniline as the inhibitor, on Ru(0001) and on SiO₂", "precursor": "Ta(NMe₂)₅ [pentakis(dimethylamido)tantalum]", "inhibitor": "aniline", "co-reactant": "NH₃ [ammonia]", "series": ["Selective deposition: each precursor, after aniline, on two surfaces. The first is bare Ru(0001), and the second is amorphous SiO₂ with 4.1 OH per nm²", "Selective deposition: Ta(NMe₂)₅ [pentakis(dimethylamido)tantalum], after each inhibitor, on two surfaces. The first is bare Ru(0001), and the second is amorphous SiO₂ with 4.1 OH per nm²"], "method": "Plane-wave PAW DFT, on periodic slabs. Learned potentials quenched any glass and proposed the poses and paths, and r²SCAN+rVV10 refined the lowest, so it gives the structures, bond lengths and charges. The other functionals' energies are single points on those structures, with hybrids only where the slab has a gap. A lower pose or path may exist, and only a few sorts of first reaction were searched. On a layer those were up to three sorts at what is left of the surface, and one attack on the inhibitor.", "known_errors": "Such calculations failed our test of whether they predict a measured selectivity. A kinetic rule, which we fixed beforehand, turned their energies into a call of growth on one surface, on the other, or with no selectivity. It was right for 22 of 50 published cases (44%), where always saying “no selectivity” is right for 25. Of the 25 selective cases it got 6 and had 3 backwards, and it called 9 of the other 25 selective. Where all the functionals agreed it was right for 19 of 38. On 24 further cases it got 11, as does that same guess. This tests the slabs, the energies and that rule together, and says nothing of any one energy's accuracy. The simpler comparisons of rates that are given here weren't tested themselves, and neither they nor the methods' agreement should be read as a forecast of whether or where a film grows. Each surface is one small, ideal patch, which is taken to stay as it is. A rate is that of the most reactive site that was found, however scarce, so a face with few such sites can seem as reactive as one with many. Steps, grain boundaries, dirt, later reactions, the precursor's decomposition in the gas and the growth of nuclei are left out, so a ratio of first steps' rates isn't a film's selectivity. This method's transition states missed our check against measurements: r²SCAN+rVV10 put 18 of 19, mostly of small molecules on silicon and metals, lower against the gas than experiments do, and was off by 0.38 eV on average (76% of their mean size, or 3.7 decades in a rate at 250 °C), and rev-vdW-DF2 by 0.30 eV (59%). A second check judged r²SCAN+rVV10's mean errors by pass marks that we fixed beforehand. Its measurements are mostly of small molecules, and its desorptions mostly of weakly bound ones, near 200 K. The 55 free-energy barriers to desorption from metals were 22% off, mostly too high, which passes, but is no better than guessing one value for all (rev-vdW-DF2 was 30% off, mostly too low, and misses). Without Au and Ag r²SCAN+rVV10's error is 32%, which would miss. The 31 on bare oxides and graphite were 18% off, which passes (rev-vdW-DF2 was 29% off, and misses). The 20 prefactors of desorption were 1.5 decades off, mostly too high, which only just passes, but is no better than guessing one value for all. The 16 free-energy barriers to a first reaction on metals were 26% off, mostly too low, which misses (rev-vdW-DF2 was 26% off, mostly too low, and misses). The 14 free-energy barriers to a layer's decomposition on metals were 51% off, mostly too high, which misses, and is no better than guessing one value for all (rev-vdW-DF2 was 50% off, and misses). The worst was four times too high, in a perfect layer that left its fragments no free site, and 3 more layers gave no value. The 10 chances that a precursor reacts at a collision were 4.2 decades off, too high in 8, which misses, and is no better than guessing one value for all (rev-vdW-DF2 was 4.0 decades off, too high in 8, and misses). About half of those references are our estimates from the dose that saturates a face, whereas the calculation is for its best site. The 12 chances that H₂ or CH₄ reacts at a collision with a metal were 1.6 decades off, too high in 12, which passes (rev-vdW-DF2 was 1.0 decades off, too high in 10, and passes). The 43 full layers' densities were 27% off, which misses. On metals the outcome was right for 42 of 43 molecules that react on heating, and 18 of 27 that leave whole, which misses. Another 5 of its slowest cases hadn't ended. No rate was checked for a precursor of Mo, Ru or Hf, on a native oxide, or for any precursor on a layer. The SiO₂ slab isn't in its lowest form. The values here count from the slab as it was prepared, unless they say otherwise.", "definitions": "Energies are electronic ones, in eV, with no zero-point term. A binding energy, a top and a reaction energy count from the surface and the molecule apart, and are negative where they lie lower. A reaction's top is its highest saddle, or what stands in for one, and its products may lie higher still. Its barrier is that top above the whole molecule's bound state, as it's given. No barrier was searched between that state and the gas or a path's start, so the desorption barrier is taken as the binding's size. A reaction's values are those of the site where its path was followed, and its product may lie lower at another. A table of the fastest reaction's rates takes each method's own fastest at each temperature. But on a layer each reaction's way in from the gas was followed too, and gives the top where it's the harder step. A layer's loss counts from the intact layer, with any co-reactant apart. It's that of one of the better-held molecules, so a weaker one may go sooner, and the last ones later. A method that has no value for it is given r²SCAN+rVV10's in the fates. Those and the uptakes are a freshly dosed layer's, before any co-reactant. A star marks what is bound to the surface, and ·H a molecule or ligand that has taken up a hydrogen.", "rates": {"about": "Rates are by transition-state theory, from each named method's energies on r²SCAN+rVV10's structures, with a value for each temperature. The spread is the range of the methods' logarithms. rev-vdW-DF2 and optB88-vdW are close kin, so their agreement shows little. Gases are ideal, with their translation, rigid rotation, symmetry number and spin. Calculated vibrations are r²SCAN+rVV10's harmonic ones, of the whole molecule and of the surface's light atoms that it engages. A small imaginary one counts as real, and any under 50 cm⁻¹ is raised to that. Estimated vibrations come from a rule of ours, which turns a gas's rigid motions into soft vibrations and is fitted to calculated ones, so their prefactors are only typical ones. On 919 calculated states, most of them outside that fit, it misses the free energy's thermal part by 12% on average (about 13-fold in a rate at 280 °C), and by far more with bulky ligands, so it's shifted to match a like calculated state where there is one. For a bulky precursor that is bonded or reacting on an insulator's layer, that shift instead comes from fits of ours to how tightly its structure is held, made on about 4,000 calculated states. With each face left out in turn, they miss those states' thermal part by 5% on average (about threefold in a rate at 250 °C). They're less sure in the most crowded states, and at a top that is no saddle. On a conductor's layer the same fits are used, and are less sure, since they were made on insulators. They're corrected there by half of their mean miss on the clean face, for that precursor or else for others. Every site is taken to cover 0.2 nm², to match the calculated one, to ignore its neighbours and to trap each molecule that strikes it while it's empty. Desorption follows from that by detailed balance. “At once” marks a constant over kT/h, about 10¹³ s⁻¹, where this theory fails and no spread is given. A reaction's rate is how fast an unreacted site is converted for good, if that were its only reaction. A product can fall back until its by-product leaves, or until a further step uses it up, which is assumed to take a second. Only the time that a site spends unreacted is counted, so a rate can exceed that step's. A layer's group that leaves as a molecule counts as lost only once it's in the gas. An H atom that splits off an arriving molecule on a metal is assumed not to return. The rate includes the wait for a molecule, so it can't exceed the collisions, and methods that all reach that limit may still differ on the barrier. Tunnelling, other conformers and a weakly bound molecule's free gliding are left out, so the spread isn't the whole error. These are single steps on an ideal face, and not rates of growth.", "celsius": [150, 250, 350], "pressures_Pa": {"precursor": 10, "inhibitor": 100, "co-reactant": 100}}, "surfaces": {"Ru(0001)": {"is": "bare Ru(0001)", "work_function_eV": {"r²SCAN+rVV10": 5.15}}, "SiO₂": {"is": "amorphous SiO₂ with 4.1 OH per nm²", "note": "This is one patch of 1.5 nm² of one glass, whose sites differ from each other and from other patches'. It has strained small rings, and hollows about 5 Å deep.", "slab's_band_edges_from_the_vacuum_eV": {"r²SCAN+rVV10": {"highest_filled": -8.15, "lowest_empty": -1.93}, "HSE06-D3(BJ)": {"highest_filled": -9.09, "lowest_empty": -1.75}}}}, "precursor_on_the_clean_surfaces": {"Ru(0001)": {"cell": "1.01 nm², 64 atoms before the gas, 3×3 k-points and 510 eV", "whole_molecule": {"held_by": "4 bonds between its Ta and the face's Ru, 3 bonds between its N and the face's Ru and 1 bond between its C and the face's Ru", "shortest_distances_Å": {"its Ta to the face's Ru": 2.73, "its N to the face's Ru": 2.18, "its C to the face's Ru": 2.44}, "its_most_stretched_bond": "Ta–N, by 14%", "bader_charge_of_the_bound_molecule_e": -0.26, "binding_energy_eV": {"r²SCAN+rVV10": -2.4, "rev-vdW-DF2": -1.68, "optB88-vdW": -1.6, "spread": "0.80 eV (33%)"}, "vibrations": "calculated", "desorption": {"log10_prefactor_per_second_at_250_C": 23.2, "log10_rate_constant_per_second": {"r²SCAN+rVV10": [-5.7, -0.2, 3.5], "rev-vdW-DF2": [2.9, 6.8, 9.4], "optB88-vdW": [3.8, 7.5, 10.0], "spread": [9.5, 7.7, 6.5]}}}, "fastest_reaction_by_r²SCAN+rVV10_at_250_C": {"equation": "Ta(NMe₂)₅ → C₁₀H₂₉N₅Ta* + H*, by C–H scission", "doubts": ["Some of these results are doubtful; see the notes after them."], "sort": "scission of one of its C–H bonds", "lengths_at_its_top_Å": {"C–H, parting": 1.49}, "bader_charge_of_the_gas's_atoms_at_its_end_e": -0.72, "barrier_eV": {"r²SCAN+rVV10": 0.25, "rev-vdW-DF2": 0.21, "optB88-vdW": 0.29, "spread": "0.08 eV (32%)"}, "top_eV": {"r²SCAN+rVV10": -2.14, "rev-vdW-DF2": -1.46, "optB88-vdW": -1.31, "spread": "0.83 eV (39%)"}, "vibrations": "calculated and estimated", "log10_prefactor_per_second_at_250_C": 13.1, "notes_on_the_results": {"doubts": ["Its reaction energy is that of a lower form of the product, to which no way was calculated."]}}, "log10_rate_of_the_fastest_reaction_per_site_per_second": {"r²SCAN+rVV10": [4.1, 4.1, 4.0], "rev-vdW-DF2": [4.1, 4.1, 4.0], "optB88-vdW": [4.1, 4.1, 4.0], "spread": [0.0, 0.0, 0.0]}, "other_reactions": [{"equation": "Ta(NMe₂)₅ → Ta(NMe₂)₄* + NMe₂*", "doubts": ["Some of these results are doubtful; see the notes after them."], "r²SCAN+rVV10": {"top_eV": -2.32}, "notes_on_the_results": {"doubts": ["On its path the molecule comes near its periodic image, so the values include that contact."]}}]}, "SiO₂": {"cell": "1.45 nm², 101 atoms before the gas, 1×1 k-points and 540 eV", "whole_molecule": {"held_by": "2 hydrogen bonds between its N and the face's H", "shortest_distances_Å": {"its N to the face's H": 1.66}, "its_most_stretched_bond": "Ta–N, by 6%", "bader_charge_of_the_bound_molecule_e": 0.17, "binding_energy_eV": {"r²SCAN+rVV10": -1.24, "rev-vdW-DF2": -1.12, "optB88-vdW": -1.49, "HSE06-D3(BJ)": -1.28, "ωB97M-V": -1.2, "spread": "0.37 eV (30%)"}, "vibrations": "calculated", "desorption": {"log10_prefactor_per_second_at_250_C": 19.8, "log10_rate_constant_per_second": {"r²SCAN+rVV10": [5.8, 8.5, 10.3], "rev-vdW-DF2": [7.3, 9.7, 11.3], "optB88-vdW": [2.9, 6.1, 8.3], "HSE06-D3(BJ)": [5.3, 8.1, 10.0], "ωB97M-V": [6.3, 8.9, 10.6], "spread": [4.4, 3.6, 3.0]}}}, "fastest_reaction_by_r²SCAN+rVV10_at_250_C": {"equation": "O–H* + Ta(NMe₂)₅ → O–Ta(NMe₂)₄* + HNMe₂", "doubts": ["Some of these results are doubtful; see the notes after them."], "sort": "exchange of its NMe₂ with the face's O–H", "lengths_at_its_top_Å": {"O–H, parting": 1.13, "H–N, forming": 1.36, "Ta–O, forming": 3.22}, "barrier_eV": {"r²SCAN+rVV10": 0.02, "rev-vdW-DF2": 0.03, "optB88-vdW": 0.03, "HSE06-D3(BJ)": 0.04, "ωB97M-V": 0.05, "spread": "0.03 eV"}, "top_eV": {"r²SCAN+rVV10": -1.22, "rev-vdW-DF2": -1.09, "optB88-vdW": -1.46, "HSE06-D3(BJ)": -1.24, "ωB97M-V": -1.15, "spread": "0.37 eV (30%)"}, "reaction_energy_with_the_by_product_in_the_gas_eV": {"r²SCAN+rVV10": -1.57, "rev-vdW-DF2": -1.45, "optB88-vdW": -1.75, "HSE06-D3(BJ)": -1.73, "ωB97M-V": -1.64, "spread": "0.30 eV (19%)"}, "vibrations": "calculated", "log10_prefactor_per_second_at_250_C": 12.9, "notes_on_the_results": {"doubts": ["Another proposed path, which might be lower, came to nothing in DFT."]}}, "log10_rate_of_the_fastest_reaction_per_site_per_second": {"r²SCAN+rVV10": [4.1, 4.1, 4.0], "rev-vdW-DF2": [4.1, 4.1, 4.0], "optB88-vdW": [4.1, 4.1, 4.0], "HSE06-D3(BJ)": [4.1, 4.1, 4.0], "ωB97M-V": [4.1, 4.1, 4.0], "spread": [0.0, 0.0, 0.0]}}}, "inhibitor_on_the_clean_surfaces": {"Ru(0001)": {"cell": "1.01 nm², 64 atoms before the gas, 3×3 k-points and 510 eV", "whole_molecule": {"held_by": "3 bonds between its C and the face's Ru and 1 bond between its N and the face's Ru", "shortest_distances_Å": {"its C to the face's Ru": 2.15, "its N to the face's Ru": 2.21}, "its_most_stretched_bond": "C–C, by 4%", "bader_charge_of_the_bound_molecule_e": -0.29, "binding_energy_eV": {"r²SCAN+rVV10": -3.48, "rev-vdW-DF2": -3.03, "optB88-vdW": -2.75, "spread": "0.73 eV (21%)"}, "vibrations": "calculated", "desorption": {"log10_prefactor_per_second_at_250_C": 19.0, "log10_rate_constant_per_second": {"r²SCAN+rVV10": [-22.2, -14.3, -8.9], "rev-vdW-DF2": [-16.8, -10.0, -5.3], "optB88-vdW": [-13.5, -7.2, -3.0], "spread": [8.7, 7.1, 5.9]}}}, "fastest_reaction_by_r²SCAN+rVV10_at_250_C": {"equation": "aniline → NHPh* + H*, by N–H scission", "doubts": ["Some of these results are doubtful; see the notes after them."], "sort": "scission of its N–H bond", "lengths_at_its_top_Å": {"N–H, parting": 1.45}, "bader_charge_of_the_gas's_atoms_at_its_end_e": -1.01, "barrier_eV": {"r²SCAN+rVV10": 0.95, "rev-vdW-DF2": 0.91, "optB88-vdW": 0.94, "spread": "0.04 eV (4%)"}, "reaction_energy_eV": {"r²SCAN+rVV10": -3.47, "rev-vdW-DF2": -3.03, "optB88-vdW": -2.73, "spread": "0.74 eV (21%)"}, "vibrations": "calculated and estimated", "log10_prefactor_per_second_at_250_C": 13.3, "notes_on_the_results": {"doubts": ["By r²SCAN+rVV10 at 250 °C its H could return within a second, so its rate holds only if that H is carried off.", "Its reaction energy is that of a lower form of the product, to which no way was calculated."]}}, "log10_rate_of_the_fastest_reaction_per_site_per_second": {"r²SCAN+rVV10": [4.1, 5.3, 5.3], "rev-vdW-DF2": [4.6, 5.3, 5.3], "optB88-vdW": [4.2, 5.3, 5.3], "spread": [0.5, 0.0, 0.0]}, "other_reactions": [{"equation": "aniline → C₆H₆N* + H*, by C–H scission", "r²SCAN+rVV10": {"reaction_energy_eV": -3.14}}]}, "SiO₂": {"cell": "1.45 nm², 101 atoms before the gas, 1×1 k-points and 540 eV", "whole_molecule": {"held_by": "1 hydrogen bond between its N and the face's H", "shortest_distances_Å": {"its N to the face's H": 1.73}, "bader_charge_of_the_bound_molecule_e": 0.11, "binding_energy_eV": {"r²SCAN+rVV10": -1.13, "rev-vdW-DF2": -1.03, "optB88-vdW": -1.3, "HSE06-D3(BJ)": -1.16, "ωB97M-V": -1.17, "spread": "0.27 eV (24%)"}, "vibrations": "calculated", "desorption": {"log10_prefactor_per_second_at_250_C": 17.4, "log10_rate_constant_per_second": {"r²SCAN+rVV10": [5.1, 7.5, 9.0], "rev-vdW-DF2": [6.3, 8.5, 9.9], "optB88-vdW": [3.1, 5.8, 7.7], "HSE06-D3(BJ)": [4.7, 7.2, 8.8], "ωB97M-V": [4.7, 7.1, 8.7], "spread": [3.2, 2.7, 2.2]}}}, "fastest_reaction_by_r²SCAN+rVV10_at_250_C": {"equation": "OH* + aniline → NHPh* + H₂O", "doubts": ["Some of these results are doubtful; see the notes after them."], "sort": "condensation of its N–H with the face's O–H group", "lengths_at_its_top_Å": {"N–H, parting": 1.34, "O–H, parting": 1.34, "Si–N, forming": 1.85, "H–O, forming": 1.18}, "barrier_eV": {"r²SCAN+rVV10": 1.66, "rev-vdW-DF2": 1.54, "optB88-vdW": 1.68, "HSE06-D3(BJ)": 1.67, "ωB97M-V": 1.8, "spread": "0.26 eV (16%)"}, "desorption_barrier_of_the_by_product_eV": {"r²SCAN+rVV10": 0.5, "rev-vdW-DF2": 0.38, "optB88-vdW": 0.46, "HSE06-D3(BJ)": 0.39, "ωB97M-V": 0.47, "spread": "0.12 eV (24%)"}, "vibrations": "calculated", "log10_prefactor_per_second_at_250_C": 11.8, "notes_on_the_results": {"doubts": ["An approximate top stands in for its transition state, so its rate is rough.", "Its top is a saddle that a separate search of ours found, and wasn't converged again here."]}}, "log10_rate_of_the_fastest_reaction_per_site_per_second": {"r²SCAN+rVV10": [-6.4, -4.9, -4.1], "rev-vdW-DF2": [-5.8, -4.7, -4.0], "optB88-vdW": [-6.5, -3.6, -3.0], "HSE06-D3(BJ)": [-6.5, -4.7, -4.0], "ωB97M-V": [-8.1, -5.9, -5.0], "spread": [2.3, 2.3, 2.0]}, "other_reactions": [{"equation": "aniline → NHPh* + H*, by N–H scission, opening one of the face's Si–O bonds", "r²SCAN+rVV10": {"reaction_energy_eV": -0.46}, "notes_on_the_results": {"doubts": ["At 250 °C its product mostly falls back."]}}]}}, "inhibitor_layers": {"Ru(0001)": {"form": "a layer of C₆H₆N from aniline, held by N–Ru and C–Ru bonds (aniline → C₆H₆N* + ½ H₂)", "molecules_in_the_cell": 3, "molecules_per_nm2": 1.9, "height_Å": 2.6, "bonds_to_the_face": {"N–Ru": {"for_each_molecule": 1.0, "mean_Å": 2.14}, "C–Ru": {"for_each_molecule": 4.7, "mean_Å": 2.28}}, "share_of_the_face_hidden_from_above": 0.74, "widest_opening_from_above_Å": 3.6, "widest_opening_with_one_missing_Å": 6.8, "energy_of_adding_the_first_eV": {"r²SCAN+rVV10": -2.85, "rev-vdW-DF2": -2.47, "optB88-vdW": -2.26, "spread": "0.59 eV (21%)"}, "loss_by_NH₃": {"equation": "C₆H₆N* + NH₃ → aniline + NH₂*", "doubts": ["Some of these results are doubtful; see the notes after them."], "top_eV": {"rev-vdW-DF2": -0.57, "optB88-vdW": -0.53}, "note": "In r²SCAN+rVV10 its top is crossed far faster than this, and the rate is set by the escape of what leaves.", "reaction_energy_with_the_by_product_adsorbed_eV": {"rev-vdW-DF2": -0.61, "optB88-vdW": -0.59}, "reaction_energy_with_the_by_product_in_the_gas_eV": {"r²SCAN+rVV10": 2.1, "rev-vdW-DF2": 1.79, "optB88-vdW": 1.59, "spread": "0.51 eV (24%)"}, "vibrations": "calculated", "log10_rate_per_molecule_per_second": {"r²SCAN+rVV10": [-17.9, -12.9, -9.5], "rev-vdW-DF2": [-14.1, -9.8, -7.0], "optB88-vdW": [-11.7, -7.9, -5.4], "spread": [6.2, 5.0, 4.1]}, "notes_on_the_results": {"doubts": ["The layer is crowded, in that its weakest molecule gains 0.5 eV less than a lone one in r²SCAN+rVV10. Any one molecule's loss can relieve that, so a fast loss may only thin the layer."]}}}, "SiO₂": {"form": "a layer of C₆H₆N from aniline, held by N–Si bonds, in place of some of the face's OH (aniline + OH* → C₆H₆N* + H₂O)", "molecules_in_the_cell": 5, "molecules_per_nm2": 3.4, "height_Å": 3.9, "bonds_to_the_face": {"N–Si": {"mean_Å": 1.7}}, "hydrogen_bonds": {"the face's O–H to its N": {"for_each_molecule": 0.2, "mean_Å": 1.78}, "its N–H to the face's O": {"for_each_molecule": 0.2, "mean_Å": 2.17}}, "share_of_the_face_hidden_from_above": 0.81, "widest_opening_from_above_Å": 3.2, "widest_opening_with_one_missing_Å": 4.3, "energy_of_adding_the_first_eV": {"r²SCAN+rVV10": 0.11, "rev-vdW-DF2": 0.12, "optB88-vdW": -0.07, "HSE06-D3(BJ)": -0.05, "ωB97M-V": 0.0, "spread": "0.19 eV (173%)"}, "notes_on_the_results": {"doubts": ["By r²SCAN+rVV10 this form wouldn't be taken up in 100 s at 100 Pa and then stay for a second, between 100 and 300 °C, so the layer may not form.", "At 200 °C, with the inhibitor at 100 Pa and what it gives off at 0.1 Pa, this layer's free energy is about 0.4 eV a cell above that of a layer of 1 molecule, by r²SCAN+rVV10 and a lone molecule's thermal terms. So it would fill only with more of the inhibitor, or less of that gas."]}}}, "precursor_on_a_full_layer": {"Ru(0001)": {"cell": "1.57 nm², with 139 atoms in the slab and its layer, 2×2 k-points and a cutoff of 510 eV", "whole_molecule": {"held_by": "no bond or hydrogen bond, going by distances", "shortest_distances_Å": {"its H to the face's Ru": 2.96}, "height_of_its_Ta_above_the_undisturbed_layer's_highest_heavy_atom_Å": 3.7, "bader_charge_of_the_bound_molecule_e": -0.02, "binding_energy_eV": {"r²SCAN+rVV10": -1.14, "rev-vdW-DF2": -0.91, "optB88-vdW": -1.23, "spread": "0.32 eV (28%)"}, "vibrations": "estimated", "desorption": {"log10_prefactor_per_second_at_250_C": 19.6, "log10_rate_constant_per_second": {"r²SCAN+rVV10": [7.3, 9.7, 11.3], "rev-vdW-DF2": [10.1, 11.9, "at once"], "optB88-vdW": [6.3, 8.8, 10.6], "spread": [3.8, 3.1, null]}}}, "fastest_reaction_by_r²SCAN+rVV10_at_250_C": {"equation": "Ta(NMe₂)₅ → C₁₀H₂₉N₅Ta* + H*, by C–H scission", "doubts": ["Some of these results are doubtful; see the notes after them."], "sort": "scission of one of its C–H bonds", "lengths_at_its_top_Å": {"C–H, parting": 1.73}, "barrier_eV": {"r²SCAN+rVV10": 0.77, "rev-vdW-DF2": 0.79, "optB88-vdW": 0.86, "spread": "0.09 eV (12%)"}, "top_eV": {"r²SCAN+rVV10": -0.38, "rev-vdW-DF2": -0.13}, "reaction_energy_eV": {"r²SCAN+rVV10": -0.51, "rev-vdW-DF2": -0.31, "optB88-vdW": -0.58, "spread": "0.27 eV (53%)"}, "vibrations": "estimated", "log10_prefactor_per_second_at_250_C": 13.2, "notes_on_the_results": {"doubts": ["By r²SCAN+rVV10 at 250 °C its H could return within a second, so its rate holds only if that H is carried off.", "Its product has a TaC₁₀H₂₉N₅ with no bond to the face or the layer. Whether that would stay wasn't calculated."]}}, "log10_rate_of_the_fastest_reaction_per_site_per_second": {"r²SCAN+rVV10": [3.1, 2.1, 1.3], "rev-vdW-DF2": [0.2, -0.4, -0.7], "optB88-vdW": [3.1, 2.0, 1.3], "spread": [2.9, 2.5, 2.0]}, "other_reactions": [{"equation": "Ta(NMe₂)₅ → Ta(NMe₂)₄* + NMe₂*", "doubts": ["Some of these results are doubtful; see the notes after them."], "r²SCAN+rVV10": {"top_eV": 0.82, "reaction_energy_eV": -0.59}, "notes_on_the_results": {"doubts": ["Its product has a TaC₈H₂₄N₄ with no bond to the face or the layer. Whether that would stay wasn't calculated."]}}, {"equation": "[C₆H₅N]H* + Ta(NMe₂)₅ → [C₆H₅N]Ta(NMe₂)₄* + HNMe₂, where the inhibitor's group is in square brackets", "r²SCAN+rVV10": {"top_eV": 0.06, "reaction_energy_with_the_by_product_in_the_gas_eV": -0.47}}]}, "SiO₂": "It wasn't calculated, since this layer isn't shown to stay at any of these temperatures, by any of the methods."}, "precursor_on_a_layer_with_one_molecule_missing": {"Ru(0001)": {"cell": "1.57 nm², with 126 atoms in the slab and its layer, 2×2 k-points and a cutoff of 510 eV", "whole_molecule": {"held_by": "no bond or hydrogen bond, going by distances", "shortest_distances_Å": {"its H to the face's Ru": 2.16}, "height_of_its_Ta_above_the_undisturbed_layer's_highest_heavy_atom_Å": 2.7, "bader_charge_of_the_bound_molecule_e": 0.0, "binding_energy_eV": {"r²SCAN+rVV10": -1.39, "rev-vdW-DF2": -1.07, "optB88-vdW": -1.37, "spread": "0.32 eV (23%)"}, "vibrations": "estimated", "desorption": {"log10_prefactor_per_second_at_250_C": 19.6, "log10_rate_constant_per_second": {"r²SCAN+rVV10": [4.4, 7.4, 9.3], "rev-vdW-DF2": [8.2, 10.4, 11.8], "optB88-vdW": [4.6, 7.5, 9.4], "spread": [3.8, 3.0, 2.5]}}}, "fastest_reaction_by_r²SCAN+rVV10_at_250_C": {"equation": "Ta(NMe₂)₅ → C₁₀H₂₉N₅Ta* + H*, by C–H scission", "sort": "scission of one of its C–H bonds", "lengths_at_its_top_Å": {"C–H, parting": 1.67}, "barrier_eV": {"r²SCAN+rVV10": 0.5, "rev-vdW-DF2": 0.5, "optB88-vdW": 0.58, "spread": "0.08 eV (16%)"}, "top_eV": {"r²SCAN+rVV10": -0.89, "rev-vdW-DF2": -0.58, "optB88-vdW": -0.79, "spread": "0.31 eV (35%)"}, "reaction_energy_eV": {"r²SCAN+rVV10": -1.92, "rev-vdW-DF2": -1.44, "optB88-vdW": -1.51, "spread": "0.48 eV (25%)"}, "vibrations": "estimated", "log10_prefactor_per_second_at_250_C": 13.8}, "log10_rate_of_the_fastest_reaction_per_site_per_second": {"r²SCAN+rVV10": [4.1, 4.1, 4.0], "rev-vdW-DF2": [4.1, 3.9, 3.3], "optB88-vdW": [4.1, 4.1, 4.0], "spread": [0.0, 0.2, 0.7]}, "other_reactions": [{"equation": "Ta(NMe₂)₅ → Ta(NMe₂)₄* + NMe₂*", "doubts": ["Some of these results are doubtful; see the notes after them."], "r²SCAN+rVV10": {"top_eV": -0.88, "reaction_energy_eV": -1.84}, "notes_on_the_results": {"doubts": ["At 250 °C its product mostly falls back.", "Its saddle wasn't followed down to the reactants and the products."]}}, {"equation": "[C₆H₅N]H* + Ta(NMe₂)₅ → [C₆H₅N]Ta(NMe₂)₄* + HNMe₂, where the inhibitor's group is in square brackets", "r²SCAN+rVV10": {"top_eV": -0.17, "reaction_energy_with_the_by_product_in_the_gas_eV": -1.11}}]}, "SiO₂": "It wasn't calculated, since this layer isn't shown to stay at any of these temperatures, by any of the methods."}, "comparison": {"about": "These are calculated steps on ideal slabs, and no forecast of whether or where a film grows, even where the methods agree. A rule that we built on such steps called 22 of 50 published cases of selective deposition rightly (44%), where always saying “no selectivity” gets 25. What follows comes from the same states as the rates above. The precursor's uptake is how often an empty site gains it for at least a second. Where the bound molecule stays that long, every collision is assumed to count, less any that a calculated saddle before that state turns back. Otherwise it's the collisions times the chance of its likeliest reaction that leaves its central atom there. It has a range where a product can fall back or carry that atom off, or where the whole molecule, if it ignored its neighbours, would fill most sites but leaves within a second, as the further step that uses that state up takes a second or no time. Where r²SCAN+rVV10 has a by-product leave within that second, its calculated exit is the further step, and gives no range. By our own criterion the inhibitor stays where a lone molecule takes the layer's form within 100 s at 100 Pa, and then can't return to the gas within a second. A form that loses an H to a metal, or an acidic one to a bare metallic nitride's N or a metal's adsorbed O (whose hop to the metal is assumed), stays instead unless it's over 0.2 eV uphill in free energy, with that H adsorbed or gone as H₂ at 0.1 Pa, and always where we lack the H's energy. The layer is then taken to be complete, unless heat removes one of its molecules, or takes one over the top of a scission on a metal (other than a β hydrogen's), within a second, which may only thin it, and the precursor then has no rate. Nor has it where a form that wouldn't last crosses such a top, or loses one of two fragments other than H, sooner than it returns to the gas. Otherwise, where no form stays the surface is taken to be clean, though a few molecules may still break there, and where only another form does, whose layer wasn't calculated, the precursor has no rate. A layer is full by our own cut-off on what a further molecule gains, and a missing molecule's site is as it was before the inhibitor came. Further bonds, cross-links and reactions of a molecule's leftover ligands are left out, and only a few sorts of loss were searched. A form that has given off a by-product is assumed not to return, though on a hydroxylated oxide it might, by taking a neighbouring OH's proton.", "the_inhibitor's_fate": {"Ru(0001)": {"note": "These leave out its decomposition, which has no calculated rate.", "r²SCAN+rVV10": ["stays unless it decomposes", "stays unless it decomposes", "stays unless it decomposes"], "rev-vdW-DF2": ["stays unless it decomposes", "stays unless it decomposes", "stays unless it decomposes"], "optB88-vdW": ["stays unless it decomposes", "stays unless it decomposes", "stays unless it decomposes"]}, "SiO₂": {"r²SCAN+rVV10": ["reacts too slowly to stay", "reacts too slowly to stay", "reacts too slowly to stay"], "rev-vdW-DF2": ["reacts too slowly to stay", "reacts too slowly to stay", "reacts too slowly to stay"], "optB88-vdW": ["reacts too slowly to stay", "reacts too slowly to stay", "reacts too slowly to stay"], "HSE06-D3(BJ)": ["reacts too slowly to stay", "reacts too slowly to stay", "reacts too slowly to stay"], "ωB97M-V": ["reacts too slowly to stay", "reacts too slowly to stay", "reacts too slowly to stay"]}}, "log10_of_the_precursor's_uptake_on_Ru(0001)_over_that_on_SiO₂": {"without the inhibitor": {"r²SCAN+rVV10": [0.0, 0.0, 0.0], "rev-vdW-DF2": [0.0, 0.0, 0.0], "optB88-vdW": [0.0, 0.0, 0.0], "spread": [0.0, 0.0, 0.0]}}, "at_250_C": {"the inhibitor": "By r²SCAN+rVV10, on Ru(0001) the inhibitor stays unless it decomposes, and on SiO₂ it reacts too slowly to stay. On Ru(0001) one more molecule would still lower the free energy, by about 0.2 eV, so a real layer may be denser, and may block better. On Ru(0001) no rate is given for the layer's loss by heat. On SiO₂ the inhibitor would react in about 10^4.9 s, so a longer dose or a slightly lower barrier would leave some of it. On SiO₂ the inhibitor's own barrier is rough, as its top is no saddle.", "without the inhibitor": "By r²SCAN+rVV10, on Ru(0001) the precursor binds by 2.4 eV and stays, and is assumed to be taken up at every collision, which is an upper limit, as any barrier on its way in is left out. On SiO₂ the precursor is taken up by reacting (O–H* + Ta(NMe₂)₅ → O–Ta(NMe₂)₄* + HNMe₂), at about 10^4 s⁻¹. Its calculated uptake is within tenfold on the two by all 3 methods. It's over 1 s⁻¹ on both by all 3 methods."}}, "run_times": {"about": "Measured hours of all the calculations that this pair draws on, most of which other records share. A card is a GPU.", "programs": ["dft", "dft", "PET-MAD-S 1.6.0", "simple-dftd3 1.7"], "r²SCAN+rVV10": {"core_hours": 1878.32}, "rev-vdW-DF2": {"core_hours": 215.81}, "optB88-vdW": {"core_hours": 229.05}, "HSE06-D3(BJ)": {"core_hours": 9.38, "card_hours": 0.09}, "ωB97M-V": {"core_hours": 18.47, "card_hours": 0.17}, "searches, and other runs": {"core_hours": 521.19, "card_hours": 0.27}}}